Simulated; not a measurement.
{"formula": "CoSb2O6", "space_group": "P4_2/mnm", "property": "Bader charges", "method": {"name": "r²SCAN+U (U = 2.3 eV on Co), with Bader's analysis of the density", "program": "our DFT code", "known_error": "In our tests on over 100 crystals, our DFT code's and VASP's mean charges of an element differed by 0.01 e in the median, and by about 0.3 e at most, in perchlorates, where our DFT code's match a calculation with all the electrons."}, "notes": ["A Bader charge is not an oxidation state: in a salt it's usually smaller, and in an alloy it also counts how the atoms share the space.", "Our own script averages the atoms' charges, and gives any maximum of the density on a bond between two like atoms of a non-metal or metalloid to those atoms.", "The values leave out spin–orbit coupling.", "The remaining notes are on the crystal's structure and ground state.", "In our tests on oxides, the gap in r²SCAN with a U missed measured ones by 0.5 eV on average, and was about as often too wide as too narrow.", "r²SCAN+U can choose the wrong magnetic order, or give one to a crystal that really has none."], "values": {"mean_charges_e": {"Co": 1.47, "Sb": 3.1, "O": -1.28}, "mean_basin_volumes_Å3": {"Co": 8.9, "Sb": 9.0, "O": 12.5}}, "structure": {"cell": {"a": 4.671, "c": 9.327}, "sites": [["Co", "2a", 0, 0, 0], ["Sb", "4e", 0, 0, 0.3322], ["O", "4f", 0.3105, 0.3105, 0], ["O", "8j", 0.3011, 0.3011, 0.3266]], "relaxed_in": "r²SCAN+U (U = 2.3 eV on Co)", "starting_structure": "a measured one from the Crystallography Open Database"}, "ground_state": {"method": "r²SCAN+U", "program": "our DFT code", "energy_above_hull_meV_per_atom": 0, "magnetic_order": "antiferromagnetic"}, "run_times": {"this_property": ["Our DFT code, r²SCAN+U single point with Bader charges (36 atoms, 96 k-points, spin-polarised): 69 s on 16 vCPUs (AMD EPYC)."]}}